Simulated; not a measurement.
{"formula": "KAlW2O8", "space_group": "P-3m1", "property": "band gap", "method": {"name": "HSE06, without phonons or spin–orbit coupling, but for the values that name the coupling", "program": "dft"}, "notes": ["The change that spin–orbit coupling makes to the gap is from HSE06 made self-consistent with it."], "structure": {"cell": {"a": 5.571, "c": 7}, "sites": [["K", "1a", 0, 0, 0], ["Al", "1b", 0, 0, 0.5], ["W", "2d", "1/3", "2/3", 0.2612], ["O", "2d", "1/3", "2/3", 1.0126], ["O", "6i", 0.1576, 0.8424, 0.341]], "relaxed_in": "r²SCAN", "starting_structure": "a calculated one from the Open Quantum Materials Database"}, "values": {"band_gap_eV": 6.3, "gap_type": "direct", "valence_top_at": "Γ", "conduction_bottom_at": "Γ", "least_direct_gap_eV": 6.3, "band_gap_with_spin_orbit_eV": 6.27, "least_direct_gap_with_spin_orbit_eV": 6.27}, "ground_state": {"method": "r²SCAN", "program": "dft", "energy_above_hull_meV_per_atom": 11, "band_gap_eV": 5.2, "band_gap_with_spin_orbit_eV": 5.16, "magnetic_order": "none"}, "notes_on_the_results": {"on_the_method": {"known_error": "In our tests on 35 oxides of early transition metals to which it gave over 4 eV, HSE06's gap was always wider than the measured one, mostly an edge of absorption, by 1.0 eV on average."}}, "run_times": {"this_property": ["HSE06 single point with band energies (12 atoms, 36 k-points, bands at 3 k-points): 20 s on 16 vCPUs (AMD EPYC).", "HSE06 single point (12 atoms, 18 k-points): 4 s on 16 vCPUs (AMD EPYC).", "HSE06+SOC single point (12 atoms, 18 k-points): 33 s on 16 vCPUs (Intel Xeon).", "Together these used 15 vCPU-minutes."]}}